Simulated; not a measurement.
{"formula": "Ti5Ge2Bi", "space_group": "I4/mcm", "property": "optical response and colour of a metal", "method": {"name": "r²SCAN", "program": "dft", "known_error": "In our tests on 21 metals, its reflectance near 633 nm missed the measured one by 4 percentage points in the median, but by 19 to 28 in copper, TiN and AuAl₂, and in an earlier test by 38 in VN."}, "notes": ["The spectrum is that of independent particles, without local fields or spin–orbit coupling. The free electrons' damping isn't calculated, but taken as 0.1 eV. The transitions between bands are smeared by 0.1 eV, and their lifetimes, which would smooth peaks and dips, are left out.", "A reflectance is a flat surface's at normal incidence, and the colour is that of its mirror reflection in daylight. They and ε are means over polarisations. The film is free-standing and has that mean ε, and the sunlight is AM1.5G. The sphere is far smaller than the wavelength, and a value for a range is a mean over photon energy.", "The lowest plasmon is taken as the first energy at which ε₁ rises through zero with an ε₂ under 2, or under 5 if that zero is sharp. The strongest peak of energy loss can lie far higher. Over 8 eV ε₁ often grazes zero, so the plasmon can be many eV wide, and another zero could have counted. Its energy hasn't been tested against measurement."], "structure": {"cell": {"a": 6.757, "c": 12.147}, "sites": [["Ti", "4c", 0, 0, 0], ["Ti", "16l", 0.1573, 0.6573, 0.145], ["Ge", "8h", 0.3592, 0.8592, 0], ["Bi", "4a", 0, 0, 0.25]], "relaxed_in": "r²SCAN", "starting_structure": "a guess, made by putting other elements into a known structure and scaling its cell"}, "values": {"unscreened_plasma_energy_of_free_electrons_eV": 2.35, "polarisation_of_plasmon_and_onset": "none, as they are those of the mean ε", "lowest_plasmon_eV": 17.86, "interband_onset_eV": null, "reflectance_percent": {"450 nm": 45, "550 nm": 47, "633 nm": 48, "650 nm": 48}, "permittivity_at_633_nm": {"ε1": 4.7, "ε2": 18}, "interband_ε2": {"0.5 eV": 57, "0.75 eV": 33, "1 eV": 24, "1.25 eV": 21, "1.5 eV": 20, "2 eV": 18, "3 eV": 12, "5 eV": 11}, "colour_CIELAB": {"L*": 74, "a*": 1, "b*": 3, "C*": 3}, "sunlight_absorbed_by_an_opaque_piece_percent": 49, "daylight_through_a_10_nm_film_percent": 28, "width_of_hyperbolic_range_eV": 0.0, "absorption_of_a_small_sphere_in_water_um2_per_um3": {"400 to 700 nm": 15, "700 to 1350 nm": 6.2}, "mean_interband_ε2_from_800_to_2500_nm": 28}, "ground_state": {"method": "r²SCAN", "program": "dft", "energy_above_hull_meV_per_atom": 45, "magnetic_order": "none"}, "notes_on_the_results": {"notes": ["The free electrons' plasma energy is 2.35 eV (2.3 across c and 2.4 along c). The mean ε₁ first rises through zero at 1.04 eV, but with an ε₂ of 24 that is too damped to count as a plasmon. The lowest zero that is sharp, or has little loss, is the plasmon at 17.86 eV.", "Up to 8 eV, the mean ε₂ of the transitions between bands has a local peak of 12 at 6.0 eV. It is already over 1 at 0.3 eV, the lowest energy that is looked at, so no onset is given. A clear window, in which it stays under 1 just above the plasmon, is looked for only where the plasmon lies under 5 eV.", "The absorption of a small sphere of it in water has no strong, clear peak between 0.5 and 5 eV, but rises to 42 μm² per μm³ by 5 eV. The sphere's plasmon needs ε₁ near −3.5 and a small ε₂."]}, "run_times": {"this_property": ["r²SCAN single point with independent-particle optics (16 atoms, 245 k-points, 237 bands, k·p interpolation between the k-points): 3.9 min on 4 vCPUs (Intel Xeon)."]}}